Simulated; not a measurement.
{"formula": "Y6AgGe2", "space_group": "P-62m", "property": "relaxed structure and formation energy", "method": {"name": "r²SCAN", "program": "dft", "known_error": "On alloys and other crystals with few anions or none in our tests, it missed measured formation enthalpies by 0.05 eV per atom and volumes by 1.5% on average. Its competing phases and elements may have used any of our builds. Put on one zero, their energies agreed within 0.13 meV per atom in nine of ten, but about one magnetic run in fifty ended in another state."}, "notes": ["A learned potential took the relaxation's first steps, and DFT finished it. No distortion of lower symmetry was looked for, except any that an order of spins or orbitals brings, so the crystal may be unstable against one.", "The hull is built from a list of measured and predicted phases of these elements, in the same method. Most of those were relaxed by a learned potential and then loosely by DFT, which in a few left the potential's cell as it was.", "In our tests the cohesive energies of 22 transition metals missed by 0.4 eV per atom on average, and a compound carries its elements' errors in proportion.", "The states at the Fermi level are averaged over about 0.1 eV.", "A label such as Y1 counts that element's sites, in the structure's order.", "The formation energy is relative to hcp Y (ferromagnetic in r²SCAN, unlike the real metal; the moments lower that metal by about 40 meV per Y atom), fcc Ag and diamond Ge.", "Our list of phases has no other structure of this formula, so none was compared.", "r²SCAN can give a metal moments that are too large, or that the real one lacks, and can choose the wrong order."], "structure": {"cell": {"a": 8.037, "c": 4.26}, "sites": [["Y", "3f", 0.4068, 0, 0], ["Y", "3g", 0.7351, 0, 0.5], ["Ag", "1a", 0, 0, 0], ["Ge", "2d", "1/3", "2/3", 0.5]], "relaxed_in": "r²SCAN", "before_relaxation": {"source": "a calculated one from the Open Quantum Materials Database", "space_group": "P-62m", "cell": {"a": 8.052, "c": 4.229}, "sites": [["Y", "3f", 0.4082, 0, 0], ["Y", "3g", 0.7335, 0, 0.5], ["Ag", "1a", 0, 0, 0], ["Ge", "2d", "1/3", "2/3", 0.5]]}}, "values": {"formation_energy_eV_per_atom": -0.557, "energy_above_hull_meV_per_atom": 66, "cohesive_energy_eV_per_atom": 4.49, "band_gap_eV": 0.0, "states_at_fermi_level_per_eV_per_atom": 0.44, "unenhanced_sommerfeld_coefficient_mJ_per_K2_per_mol_of_atoms": 1.04, "density_g_per_cm3": 5.48, "volume_Å3_per_atom": 26.48, "magnetic_order": "ferromagnetic", "kind_of_order_is_decided_in_this_method": true, "net_moment_μB_per_formula_unit": 3.72, "dimensions_of_bonding": 3, "is_polar": false, "nearest_neighbours_Å": {"Y–Ge": 2.99, "Y–Ag": 3.01}, "neighbours": {"Y1": "4 Ge at 3.24 Å, 1 Ag at 3.27 Å and 6 Y (2 at 3.39 and 4 at 3.58 Å)", "Y2": "2 Ge at 2.99 Å, 2 Ag at 3.01 Å and 8 Y (2 at 3.39, 4 at 3.58 and 2 at 3.69 Å)", "Ag": "9 Y (6 at 3.01 and 3 at 3.27 Å) [tricapped trigonal prism]", "Ge": "9 Y (3 at 2.99 and 6 at 3.24 Å)"}, "lowest_mixture_of_other_formulas": [{"formula": "Y5Ge3", "space_group": "P6_3/mcm", "share_of_atoms": 0.593, "formation_energy_eV_per_atom": -0.927, "structure_is_from": "the Materials Project"}, {"formula": "Y2Ag", "space_group": "Pnma", "share_of_atoms": 0.333, "formation_energy_eV_per_atom": -0.221, "structure_is_by_analogy": true}, {"formula": "Y", "share_of_atoms": 0.074}], "energy_above_that_mixture_meV_per_atom": 66}, "run_times": {"relaxation_and_ground_state": ["The learned potential PET-MAD, first guess at the structure, which DFT may not use (9 atoms): 13 s on 4 vCPUs (AMD EPYC).", "r²SCAN single point, 7 runs (9 atoms): from 6 s (200 k-points, light settings) to 39 s (200 k-points, spin-polarised, light settings) on 4 vCPUs, summing to 2.6 min.", "r²SCAN single point, 3 runs (18 atoms, spin-polarised): from 41 s (100 k-points, light settings) to 97 s (144 k-points, light settings) on 16 vCPUs (Intel Xeon), summing to 3.1 min.", "r²SCAN relaxation, 2 runs (spin-polarised): 21 s (9 atoms, 225 k-points, 6 steps) and 79 s (18 atoms, 84 k-points, 4 steps) on 16 vCPUs.", "r²SCAN single point (9 atoms, 200 k-points, spin-polarised, light settings): 2.2 min on 4 vCPUs (AMD EPYC).", "r²SCAN single point with band energies (9 atoms, 432 k-points, bands at 98 k-points, spin-polarised): 20 s on 16 vCPUs (AMD EPYC).", "Together these used 1.7 vCPU-hours."]}}